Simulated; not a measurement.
{"formula": "Ba2LaBiO6", "space_group": "C2/m", "property": "surface energy and band edges", "of": {"face": "(0 0 1)", "termination": "half a plane of La, with O at 0.97 Å beneath it as cut"}, "method": {"name": "r²SCAN on a slab, with HSE06 for the band edges that are marked so", "program": "dft", "known_error": "In our tests on ten faces, ionisation energies were on average 0.4 eV off in HSE06 and 0.8 in r²SCAN, and up to 1.1 and 1.7 too low (MgO), and seven faces' affinities 0.3 and 0.4 eV off on average, and up to 0.9 and 1.2; the surface energy is untested."}, "notes": ["The band edges are the crystal's own, and leave out the face's states in the gap.", "The cut leaves half of one plane on each side, and a face that ends in a whole plane can have very different values.", "The cut breaks 9.0 La–O (2.36 to 2.38 Å) and 6.0 Ba–O (2.71 Å) bonds per nm², besides 12.0 Ba–O (3.46 Å) contacts, for the two new faces together.", "The slab is bare and stoichiometric. A learned potential (PET-OMat) chose its cut and starting positions, from which r²SCAN relaxed it, with its middle held. A reconstruction may have been missed.", "The remaining notes are on the crystal's structure and ground state.", "The gap in r²SCAN is typically 20 to 30% too narrow, by our tests."], "caution": "Some of these results are doubtful; see the notes after them.", "values": {"surface_energy_J_per_m2": 1.23, "ionisation_energy_eV": 3.58, "electron_affinity_eV": 0.95, "ionisation_energy_hse06_eV": 4.1, "electron_affinity_hse06_eV": 0.6, "gap_at_face_eV": 2.47, "filled_surface_states_above_valence_top_eV": 0.15, "tensile_surface_stress_averaged_over_directions_N_per_m": 0.7, "outer_atoms_move_out_from_slab_middle_A": {"La": -0.18}}, "structure": {"cell": {"a": 10.715, "b": 6.205, "c": 6.27, "beta": 125.11}, "sites": [["Ba", "4i", 0.2475, 0, 0.739], ["La", "2a", 0, 0, 0], ["Bi", "2d", 0, 0.5, 0.5], ["O", "4i", 0.266, 0, 0.1887], ["O", "8j", 0.043, 0.2613, 0.3099]], "relaxed_in": "r²SCAN", "starting_structure": "a calculated one from the Materials Project", "slab": {"atoms": 80, "thickness_A": 20.5, "surface_cell": {"a": 6.19, "b": 10.74, "gamma": 90.1}}}, "ground_state": {"method": "r²SCAN", "program": "dft", "energy_above_hull_meV_per_atom": 0, "magnetic_order": "none"}, "notes_on_the_results": {"notes": ["The values leave out spin–orbit coupling, which takes the crystal's gap from 2.62 to 2.59 eV, and can move both band edges.", "Another cut of this face, which the learned potential puts about as low or lower, wasn't calculated to the end or failed a check."]}, "run_times": {"this_property": ["The learned potential PET-OMat, first guess at the structure, which DFT may not use (10 atoms): 14 s on 4 vCPUs (AMD EPYC).", "The learned potential PET-OMat, screening and relaxations of candidate slabs, 3 runs (at most 128 atoms): from 74 s (1 face) to 5.5 min (12 faces) on 16 vCPUs (Intel Xeon), summing to 8.2 min.", "r²SCAN single point, 19 runs: from 11 s (20 atoms, 54 k-points) to 8.9 min (100 atoms, 49 k-points, cell with vacuum) on 16 vCPUs (AMD EPYC), summing to 23 min.", "r²SCAN single point, 6 runs: from 7 s (10 atoms, 80 k-points) to 20 s (30 atoms, 4 k-points, cell with vacuum) on 4 vCPUs (AMD EPYC), summing to 79 s.", "r²SCAN relaxation in a fixed cell, 6 runs (cell with vacuum): from 24 s (30 atoms, 9 k-points, 6 steps) to 66 s (80 atoms, 6 k-points, 9 steps) on 16 vCPUs (AMD EPYC), summing to 4.2 min.", "r²SCAN single point with band energies, 3 runs (cell with vacuum): from 65 s (50 atoms, 16 k-points, bands at 16 k-points) to 77 s (80 atoms, 8 k-points, bands at 17 k-points) on 16 vCPUs (AMD EPYC), summing to 3.5 min.", "r²SCAN single point with band energies, 2 runs (10 atoms, bands at 1 k-point): 7 s (60 k-points) and 7 s (48 k-points) on 4 vCPUs (AMD EPYC).", "HSE06 single point with band energies (10 atoms, 60 k-points, bands at 6 k-points): 21 s on 16 vCPUs (AMD EPYC).", "HSE06 single point, 3 runs (4 k-points, cell with vacuum): from 5.3 min (30 atoms) to 90 min (60 atoms) on 16 vCPUs (AMD EPYC), summing to 1.7 h.", "Together these used 38 vCPU-hours.", "These runs were for 6 cuts of its faces together."]}}